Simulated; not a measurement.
{"formula": "CaScPt2Ga4", "space_group": "Amm2", "property": "optical response and colour of a metal", "method": {"name": "r²SCAN", "program": "dft", "known_error": "In our tests on 21 metals, its reflectance near 633 nm missed the measured one by 4 percentage points in the median, but by 19 to 28 in copper, TiN and AuAl₂, and in an earlier test by 38 in VN."}, "notes": ["The spectrum is that of independent particles, without local fields or spin–orbit coupling. The free electrons' damping isn't calculated, but taken as 0.1 eV. The transitions between bands are smeared by 0.1 eV, and their lifetimes, which would smooth peaks and dips, are left out.", "A reflectance is a flat surface's at normal incidence, and the colour is that of its mirror reflection in daylight. They and ε are means over polarisations. The film is free-standing and has that mean ε, and the sunlight is AM1.5G. The sphere is far smaller than the wavelength, and a value for a range is a mean over photon energy.", "The lowest plasmon is taken as the first energy at which ε₁ rises through zero with an ε₂ under 2, or under 5 if that zero is sharp. The strongest peak of energy loss can lie far higher. Over 8 eV ε₁ often grazes zero, so the plasmon can be many eV wide, and another zero could have counted. Its energy hasn't been tested against measurement."], "values": {"unscreened_plasma_energy_of_free_electrons_eV": 4.7, "least_unscreened_plasma_energy_over_polarisations_eV": 4.18, "polarisation_of_plasmon_and_onset": "along b", "lowest_plasmon_eV": 14.1, "interband_onset_eV": null, "reflectance_percent": {"450 nm": 53, "550 nm": 55, "633 nm": 54, "650 nm": 54}, "permittivity_at_633_nm": {"ε1": -0.43, "ε2": 19}, "interband_ε2": {"0.5 eV": 56, "0.75 eV": 30, "1 eV": 26, "1.25 eV": 18, "1.5 eV": 21, "2 eV": 19, "3 eV": 11, "5 eV": 7.8}, "plasmonic_quality_−ε1/ε2_at_633_nm": 0.02, "colour_CIELAB": {"L*": 79, "a*": -1, "b*": 2, "C*": 3}, "sunlight_absorbed_by_an_opaque_piece_percent": 41, "daylight_through_a_10_nm_film_percent": 24, "width_of_hyperbolic_range_eV": 0.0, "absorption_of_a_small_sphere_in_water_um2_per_um3": {"400 to 700 nm": 17, "700 to 1350 nm": 6.1}, "mean_interband_ε2_from_800_to_2500_nm": 27}, "structure": {"cell": {"a": 6.671, "b": 4.281, "c": 9.938}, "sites": [["Ca", "2a", 0, 0, 0], ["Sc", "2b", 0.5, 0, 0.1657], ["Pt", "2a", 0, 0, 0.2863], ["Pt", "2b", 0.5, 0, 0.8783], ["Ga", "4c", 0.2027, 0, 0.7123], ["Ga", "4c", 0.3061, 0, 0.4481]], "relaxed_in": "r²SCAN", "starting_structure": "a calculated one from the Open Quantum Materials Database"}, "ground_state": {"method": "r²SCAN", "program": "dft", "energy_above_hull_meV_per_atom": 21, "magnetic_order": "none"}, "notes_on_the_results": {"notes": ["The free electrons' plasma energy is 4.70 eV (4.2 along a, 5.5 along b and 4.3 along c). The plasmon is given for light polarised along b, where the crystal conducts best. That polarisation's ε₁ first rises through zero at 1.93 eV, but with an ε₂ of 15 that is too damped to count as a plasmon. The lowest zero that is sharp, or has little loss, is the plasmon at 14.10 eV.", "For light polarised along b, the ε₂ of the transitions between bands is already over 1 at 0.3 eV, the lowest energy that is looked at, so no onset is given. A clear window, in which it stays under 1 just above the plasmon, is looked for only where the plasmon lies under 5 eV.", "At 633 nm, by axis, ε is −3.0 + 20i along a, 0.25 + 15i along b and 1.5 + 23i along c. Depending on the polarisation, it reflects 57% along a, 49% along b and 55% along c, a contrast of 8 points.", "The absorption of a small sphere of it in water has no strong, clear peak between 0.5 and 5 eV, but rises to 61 μm² per μm³ by 5 eV. The sphere's plasmon needs ε₁ near −3.5 and a small ε₂.", "From 3.61 eV to 5.29 eV, ε₁ is negative for one polarisation and positive for another, and that is the widest of several such stretches. But to count as hyperbolic it has to be larger in size than ε₂ in both, and no such range is 0.05 eV wide. Within that stretch it comes nearest at 4.11 eV, where ε is −1.8 + 10i along a, 1.7 + 9.9i along b and −1.3 + 10i along c."]}, "run_times": {"this_property": ["r²SCAN single point with independent-particle optics (8 atoms, 480 k-points, 240-point k-mesh for the optics, 119 bands, k·p interpolation between the k-points): 2.1 min on 4 vCPUs (AMD EPYC)."]}}